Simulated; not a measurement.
{"formula": "C16H8Ag2F6N2O4", "space_group": "C2/c", "property": "effective masses", "method": {"name": "r²SCAN+rVV10 without spin–orbit coupling or phonons, as the bare bands' conductivity masses, averaged over each edge's carriers at 300 K", "program": "The DFT code and BoltzTraP2 26.3.1"}, "notes": ["A carrier's mass is the harmonic mean over directions.", "The distance to the next band is the least at one k-point, among the states within 0.1 eV of the edge.", "Values are capped at 50 mₑ. A heavier mass is only rough, and the interpolation's noise can make it far too light.", "Coordinates of k are in the reciprocal axes of the conventional cell.", "The remaining notes are on the crystal's structure and ground state.", "r²SCAN+rVV10 puts Cu's and Ag's filled d levels too high, so such a compound's gap is typically 0.6 to 1.1 eV too narrow, and can close."], "caution": "Some of these results are doubtful; see the notes after them.", "structure": {"cell": {"a": 23.949, "b": 5.821, "c": 15.426, "beta": 130.68}, "sites": [["Ag", "8f", 0.1755, 0.2029, 0.1814], ["C", "8f", 0.0102, 0.3072, 0.0587], ["C", "8f", 0.0175, 0.1085, 0.1183], ["C", "8f", 0.0424, 0.0231, 0.3994], ["C", "8f", 0.0604, 0.4192, 0.5186], ["C", "8f", 0.1121, 0.1316, 0.4765], ["C", "8f", 0.1209, 0.3257, 0.5342], ["C", "8f", 0.151, 0.4096, 0.845], ["C", "8f", 0.1967, 0.2976, 0.8174], ["O", "8f", 0.1914, 0.0861, 0.8074], ["O", "8f", 0.2341, 0.4351, 0.8105], ["N", "8f", 0.0688, 0.3897, 0.0751], ["H", "8f", 0.0371, 0.1298, 0.8546], ["H", "8f", 0.0714, 0.0293, 0.1782], ["H", "8f", 0.1585, 0.0628, 0.488], ["H", "8f", 0.1738, 0.4119, 0.592], ["F", "8f", 0.0785, 0.3612, 0.7628], ["F", "8f", 0.1577, 0.3625, 0.3549], ["F", "8f", 0.1718, 0.3251, 0.9436]], "relaxed_in": "r²SCAN+rVV10", "starting_structure": "a measured one from the Crystallography Open Database"}, "values": {"electron_mass_mₑ": 3.5, "electron_masses_by_direction_mₑ": {"along b": 1.2, "along c": "over 50", "normal to the bc plane": "over 50"}, "electron_mass_within_layers_mₑ": 2.4, "electron_density_of_states_mass_mₑ": 7.3, "effective_density_of_conduction_states_at_300_K_per_cm3": 5e+20, "conduction_bottom_at": "zone-boundary point k = (0.5, 0.5, 0)", "distance_to_the_next_conduction_band_eV": 0.0, "hole_mass_mₑ": 5.2, "hole_masses_by_direction_mₑ": {"along b": 1.8, "at 6° from the normal to the bc plane": 36, "at 6° from c": "over 50"}, "hole_mass_within_layers_mₑ": 3.5, "hole_density_of_states_mass_mₑ": 9.1, "effective_density_of_valence_states_at_300_K_per_cm3": 6.8e+20, "valence_top_at": "zone-boundary point k = (0.5, 0.5, 0)", "distance_to_the_next_valence_band_eV": 0.0}, "ground_state": {"method": "r²SCAN+rVV10", "program": "dft", "energy_above_hull_meV_per_atom": 271, "magnetic_order": "none"}, "notes_on_the_results": {"notes": ["Electrons, whose edge lies at the zone-boundary point k = (0.5, 0.5, 0): 1.19 mₑ along b, 83 along c and 1900 normal to the bc plane, with a harmonic mean of 3.53. Within the layers the mass runs from 1.19 mₑ along b to 1900 normal to the bc plane, with a harmonic mean of 2.38, or 2.33 with the heavier counted as 50. Their density-of-states mass, with all bands and valleys, is 7.33 mₑ. At the edge's own wavevector, the next band lies 0.02 eV higher. Among the states within 0.1 eV of the edge, that vertical distance falls to zero.", "Holes, whose edge lies at the zone-boundary point k = (0.5, 0.5, 0): 1.82 mₑ along b, 36.2 at 6° from the normal to the bc plane and 300 at 6° from c, with a harmonic mean of 5.17. Within the layers the mass runs from 1.82 mₑ along b to 36.4 normal to the bc plane, with a harmonic mean of 3.47. Their density-of-states mass, with all bands and valleys, is 9.06 mₑ. At the edge's own wavevector, the next band lies 0.01 eV lower. Among the states within 0.1 eV of the edge, that vertical distance falls to zero.", "The remaining notes are on the crystal's structure and ground state.", "Its volume ends 5% smaller than in the measured structure from which it began. The calculation leaves out thermal and zero-point expansion."], "on_the_method": {"known_error": "We have no test on bands as narrow as its electrons' and holes', whose masses depend strongly on the functional, and whose real carriers often hop as small polarons."}}, "run_times": {"this_property": ["r²SCAN+rVV10 single point with band energies, 6 runs (76 atoms, 12 k-points): from 12 s (bands at 1 k-point) to 2.6 min (bands at 320 k-points) on 16 vCPUs (AMD EPYC), summing to 7.0 min.", "BoltzTraP2, band interpolation and Boltzmann transport (76 atoms, 8 bands, 232 irreducible k-points): 4 s on 4 vCPUs (AMD EPYC).", "Together these used 1.9 vCPU-hours."]}}